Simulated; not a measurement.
{"formula": "Cd4BeSe5", "space_group": "I-4", "property": "doping limits", "method": {"name": "r²SCAN+rVV10 supercells of the charged native defects, at one k-point, corrected for their size, and set against HSE06's band edges", "program": "VASP 6.6.1, with our DFT code for the band edges and the permittivity, and pydefect 0.10.1 for the correction", "known_error": "Where two crystals' limits differed by 0.75 eV or more, the one with the lower value had reached the higher measured carrier density in 26 of 26 p-type pairs, mostly against three oxides, and 36 of 47 n-type ones, and in wide gaps the limits can be too hopeful by 0.7 eV or more."}, "notes": ["The limits are from vacancies of Cd, Be and Se; interstitial Cd, Be and Se; the antisites Se on Cd, Se on Be, Cd on Se and Be on Se. Net charges are in brackets, with any spin. With its electrons paired, each is taken at its usual charges, or, if it has none, at growing charges of both signs, up to one that is too great for it, and beyond 4 only as far as its ions' full charges lead. Unpaired electrons are tried where one of those states has a level for them. A listed state needn't be the defect's stable one anywhere in the gap, and at a high charge may include carriers that the host traps beside it. The supercell has 50 atoms, and its images lie 11.0 Å apart. There, at one mean-value k-point, away from Γ, VASP relaxed 64 defect structures with PBEsol, and then, with r²SCAN+rVV10, each defect's best at each charge that it held. A relaxation stops, often at its first step in the second functional, once it is predicted to gain under 4 meV more in the first or 8 meV in the second, and that gain is counted. One that runs out of steps may have up to 50 meV left. The size correction (after Kumagai and Oba) uses a static permittivity of 9.7 to 9.8 by axis.", "A limit is the Fermi level at which the first of these native defects costs nothing, and says nothing of whether a dopant dissolves or is shallow.", "The remaining notes are on the crystal's structure and ground state.", "The gap in r²SCAN+rVV10 is typically 20 to 30% too narrow, by our tests."], "caution": "Some of these results are doubtful; see the notes after them.", "values": {"host_band_gap_eV": 1.97, "p_type_limit_above_valence_band_eV": -0.29, "n_type_limit_below_conduction_band_eV": -0.5, "growth_for_these_limits": "the best for each doping"}, "structure": {"cell": {"a": 9.291, "c": 5.929}, "sites": [["Cd", "8g", 0.1036, 0.2903, 0.4995], ["Be", "2a", 0, 0, 0], ["Se", "2c", 0, 0.5, 0.25], ["Se", "8g", 0.085, 0.8198, 0.7844]], "relaxed_in": "r²SCAN+rVV10", "starting_structure": "a calculated one, made by putting other elements into a structure from the Materials Project or the Crystallography Open Database and relaxing it with the learned potential PET-OMat"}, "ground_state": {"method": "r²SCAN+rVV10", "program": "our DFT code", "energy_above_hull_meV_per_atom": 15, "magnetic_order": "none"}, "notes_on_the_results": {"notes": ["Aligned by the mean electrostatic potential, HSE06's valence-band top lies 0.28 eV below r²SCAN+rVV10's, and its conduction-band bottom 0.22 eV above r²SCAN+rVV10's, whose gap is 1.47 eV with the supercell's settings. The chemical potentials are bounded by the crystal's competing phases, calculated in our DFT code with r²SCAN+rVV10 at 0 K. Any lower form of its own formula is ignored. These energies put the crystal 15 meV per atom above its competing phases of other formulas, which is within the functional's error, so it is taken as level with them, which narrows the chemical potentials' range or fixes them.", "p-type limit: −0.29 eV, counted from the valence-band top into the gap, and so inside the band. Only with the Fermi level there would interstitial Be (2+) cost nothing. By HSE06's edges that is too near the edge to tell whether p-type doping is hindered. This is with chemical potentials, counted from the elements at 0 K, of −1.45 eV for Cd, −1.89 eV for Be and 0.00 eV for Se, in equilibrium with elemental Se, solid BeSe from the Materials Project and solid CdSe from the Materials Project.", "In that growth, with the Fermi level at the valence-band top, the formation energies, in the order in which the donors would pin it, are 0.57 eV for interstitial Be (2+), 0.72 eV for Se on Be (2+), 0.78 eV for Se on Cd (2+), 0.80 eV for interstitial Cd (2+), 1.06 eV for the Se vacancy (2+), 2.58 eV for Be on Se (4+), 3.23 eV for Cd on Se (4+), 0.99 eV for Se on Cd (+, spin 1/2), 2.98 eV for Cd on Se (3+, spin 1/2), 1.10 eV for Se on Be (+, spin 1/2), 2.52 eV for Cd on Se (2+), 3.77 eV for Be on Se (2+), 3.88 eV for Cd on Se (+, spin 1/2) and 5.03 eV for Be on Se (+, spin 1/2). Where a defect costs more at a greater charge, by these energies it never takes that charge with the Fermi level in the gap. Interstitial Be (2+) has 4 Se at 2.33 Å.", "n-type limit: −0.50 eV, counted from the conduction-band bottom into the gap, and so inside the band. Only with the Fermi level there would the Be vacancy (2−) cost nothing. This is with chemical potentials, counted from the elements at 0 K, of 0.00 eV for Cd, −0.43 eV for Be and −1.45 eV for Se, in equilibrium with elemental Cd, solid BeSe from the Materials Project and solid CdSe from the Materials Project.", "In that growth, with the Fermi level at the conduction-band bottom, the formation energies, in the order in which the acceptors would pin it, are 0.99 eV for the Be vacancy (2−), 1.05 eV for the Cd vacancy (2−), 1.85 eV for the Se vacancy (2−), 1.54 eV for the Se vacancy (−, spin 1/2), 4.87 eV for Cd on Se (3−, spin 1/2), 3.25 eV for Cd on Se (2−), 6.51 eV for Cd on Se (4−), 6.52 eV for Be on Se (4−), 5.03 eV for Be on Se (3−, spin 1/2), 3.86 eV for Be on Se (2−), 3.99 eV for interstitial Se (2−), 2.33 eV for the Be vacancy (−, spin 1/2), 2.46 eV for the Cd vacancy (−, spin 1/2), 2.82 eV for Cd on Se (−, spin 1/2), 3.71 eV for Be on Se (−, spin 1/2) and 4.07 eV for interstitial Se (−, spin 1/2). Where a defect costs more at a greater charge, by these energies it never takes that charge with the Fermi level in the gap. Around the Be vacancy (2−), its 4 nearest Se (at first 2.25 Å away) move about 0.05 Å inwards.", "Se on Cd (4+), Se on Cd (3+), Se on Be (4+) and Se on Be (3+) are left out, since each doesn't hold that charge here, and takes electrons from the valence band or from distant atoms. Whether a defect holds a charge was tested only in PBEsol or r²SCAN, so a state that is left out might be held with the Fermi level between r²SCAN's band edge and HSE06's. The p-type limit lies beyond r²SCAN's own band edge, so such a state could pin the Fermi level sooner. A hole or an electron in a wide orbital that is made of a band's own states is taken to move with that band's edge from r²SCAN to HSE06. The formation energies above include that change, which is 0.28 eV for the Cd vacancy (−, spin 1/2), 0.28 eV for the Be vacancy (−, spin 1/2), 0.44 eV for Cd on Se (4−) and 0.22 eV for Cd on Se (3−, spin 1/2)."]}, "run_times": {"this_property": ["Our DFT code, r²SCAN single point, 2 runs (10 atoms): 8 s (32 k-points) and 23 s (160 k-points) on 4 vCPUs (AMD EPYC).", "Our DFT code, r²SCAN single point with band energies, 2 runs (10 atoms, 32 k-points): 9 s (bands at 3 k-points) and 19 s (bands at 42 k-points) on 4 vCPUs (AMD EPYC).", "Our DFT code, HSE06 single point (10 atoms, 45 k-points): 55 s on 16 vCPUs (AMD EPYC).", "Our DFT code, r²SCAN single point with band energies (10 atoms, 5×5×5 k-mesh, bands at 4 k-points): 18 s on 4 vCPUs (AMD EPYC).", "Our DFT code, r²SCAN DFPT Γ-point phonons, permittivity and Born charges with their ground state (10 atoms, 81 k-points, 192-point k-mesh for the density and further k-points of its own for the field's response): 1.8 min on 16 vCPUs (AMD EPYC).", "pydefect, finite-size charge corrections, 94 runs: 1 to 5 s each on 4 vCPUs (AMD EPYC), summing to 3.7 min.", "Its runs, timed or not, include those on the perfect crystal, and any on an element, but not those behind its hull of competing phases."]}}